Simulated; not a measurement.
{"formula": "TiNb2Mo6", "space_group": "P-1", "property": "orbital make-up of the electronic states", "method": {"name": "r²SCAN, with Löwdin's projections of the states", "program": "our DFT code", "known_error": "In our tests on 61 crystals, our DFT code and VASP agreed within 0.05 eV on a centre and 1 point on a share nine times in ten, but another choice of orbitals often changes a share by 10 to 60% of itself, and typically moves a centre by 0.1 eV, or by 0.3 for an early metal's d and 0.7 for a metal's p."}, "notes": ["Our DFT code projects the states on free atoms' orbitals, made orthogonal by Löwdin's method, and our own script averages over energy, so counts and shares are approximate.", "A shell's centre is the mean energy of the middle 80% of its filled states, over all its element's atoms, and its marks are the means around their 10% and 90% points. Its count includes its share of the bonds, so a formally empty shell has one too.", "Energies are from the Fermi level, and states are counted down to −17 eV. A shell may have gaps between its marks, so its centre is a mean and needn't be a level. Weight in a distant band can pull a mark far out, and the centre too.", "Densities of states are of both spins, and are converged to about 5%, except beside narrow peaks and in dips. Those at the Fermi level are averaged over about 0.1 eV, so beside a steep edge they take in its tail.", "The rest of the states lies in shells that aren't named, such as most elements' outer s, or in no orbital, as between the atoms. Most metals' empty p shells aren't projected on, so their neighbours' counts and shares take in part of that weight."], "values": {"filled_shells": {"Ti 3d": {"electrons_per_atom": 2.8, "centre_eV": -1.59, "lower_mark_eV": -3.6, "upper_mark_eV": -0.3}, "Nb 4d": {"electrons_per_atom": 4.2, "centre_eV": -2.21, "lower_mark_eV": -4.0, "upper_mark_eV": -0.6}, "Mo 4d": {"electrons_per_atom": 5.2, "centre_eV": -2.37, "lower_mark_eV": -4.0, "upper_mark_eV": -0.8}}, "states_at_the_fermi_level_per_eV_per_atom": 0.6, "mean_states_per_eV_per_atom_in_ranges_from_the_fermi_level": {"−1.5 to 0 eV": 1.1, "−0.3 to 0 eV": 0.68, "0 to 0.3 eV": 0.55, "0 to 1.5 eV": 0.65}, "shares_at_the_fermi_level_percent": {"Mo 4d": 48, "Ti 3d": 18, "Nb 4d": 17, "the rest": 17}, "states_at_the_fermi_level_per_eV_per_atom_of_its_element": {"Ti 3d": 0.98, "Nb 4d": 0.46, "Mo 4d": 0.43}}, "structure": {"cell": {"a": 2.8, "b": 6.874, "c": 7.745, "alpha": 100.96, "beta": 90.16, "gamma": 97.89}, "sites": [["Ti", "1a", 0, 0, 0], ["Nb", "2i", 0.1138, 0.3321, 0.5577], ["Mo", "2i", 0.233, 0.6681, 0.1083], ["Mo", "2i", 0.3431, 0.002, 0.6698], ["Mo", "2i", 0.4524, 0.3314, 0.2168]], "relaxed_in": "r²SCAN", "starting_structure": "a calculated one from the Alexandria database"}, "ground_state": {"method": "r²SCAN", "program": "our DFT code", "energy_above_hull_meV_per_atom": 44, "magnetic_order": "none"}, "notes_on_the_results": {"notes": ["Within 1.5 eV of the Fermi level the density of states, per eV and atom and averaged over about 0.1 eV, is highest (1.41) at −1.15 eV. Within 1.5 eV of the Fermi level it is lowest (0.51) at +0.45 eV."]}, "run_times": {"this_property": ["Our DFT code, r²SCAN single point with density of states (9 atoms, 390 k-points, 2,160-point k-mesh for the density of states): 67 s on 16 vCPUs (AMD EPYC)."]}}